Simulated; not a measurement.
{"formula": "FrBr", "space_group": "Fm-3m", "property": "band gap", "method": {"name": "HSE06, without phonons or spin–orbit coupling, but for the values that name the coupling", "program": "dft"}, "notes": ["The change that spin–orbit coupling makes to the gap is from HSE06 made self-consistent with it.", "The remaining notes are on the crystal's structure and ground state.", "Nearly all the compounds of Fr from which the hull is built are copies of like elements' compounds, so a missing competing phase is likelier than usual."], "structure": {"cell": {"a": 7.369}, "sites": [["Fr", "4a", 0, 0, 0], ["Br", "4b", 0.5, 0.5, 0.5]], "relaxed_in": "r²SCAN+rVV10", "starting_structure": "a guess, made by putting other elements into another crystal's structure, with its cell estimated from like compounds, by learned potentials and a fit to DFT's volumes"}, "values": {"band_gap_eV": 5.01, "gap_type": "indirect", "valence_top_at": "X", "conduction_bottom_at": "Γ", "least_direct_gap_eV": 5.1, "least_direct_gap_at": "Γ", "band_gap_with_spin_orbit_eV": 4.73, "least_direct_gap_with_spin_orbit_eV": 4.87}, "ground_state": {"method": "r²SCAN+rVV10", "program": "dft", "energy_above_hull_meV_per_atom": 55, "band_gap_eV": 4.33, "band_gap_with_spin_orbit_eV": 4.08, "magnetic_order": "none"}, "notes_on_the_results": {"notes": ["The remaining notes are on the crystal's structure and ground state.", "The crystal lies 55 meV per atom above another structure of this formula, one built by analogy with a form of CsBr, in space group Pm-3m."], "on_the_method": {"known_error": "In our tests on ten ionic halides to which it gave 4 to 6 eV, HSE06 was 1.1 to 2.6 eV narrower than the measured band gap."}}, "run_times": {"this_property": ["HSE06 single point (2 atoms, 4×4×4 k-mesh): 5 s on 16 vCPUs (AMD EPYC).", "HSE06+SOC single point (2 atoms, 4×4×4 k-mesh): 62 s on 16 vCPUs (AMD EPYC).", "Together these used 18 vCPU-minutes."]}}